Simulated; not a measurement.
{"formula": "PdPt2Ge4", "space_group": "C2/m", "property": "optical response and colour of a metal", "method": {"name": "r²SCAN", "program": "dft", "known_error": "In our tests on 21 metals, its reflectance near 633 nm missed the measured one by 4 percentage points in the median, but by 19 to 28 in copper, TiN and AuAl₂, and in an earlier test by 38 in VN."}, "notes": ["The spectrum is that of independent particles, without local fields or spin–orbit coupling. The free electrons' damping isn't calculated, but taken as 0.1 eV. The transitions between bands are smeared by 0.1 eV, and their lifetimes, which would smooth peaks and dips, are left out.", "A reflectance is a flat surface's at normal incidence, and the colour is that of its mirror reflection in daylight. They and ε are means over polarisations. The film is free-standing and has that mean ε, and the sunlight is AM1.5G. The sphere is far smaller than the wavelength, and a value for a range is a mean over photon energy.", "The lowest plasmon is taken as the first energy at which ε₁ rises through zero with an ε₂ under 2, or under 5 if that zero is sharp. The strongest peak of energy loss can lie far higher. Over 8 eV ε₁ often grazes zero, so the plasmon can be many eV wide, and another zero could have counted. Its energy hasn't been tested against measurement."], "values": {"unscreened_plasma_energy_of_free_electrons_eV": 4.77, "least_unscreened_plasma_energy_over_polarisations_eV": 3.56, "polarisation_of_plasmon_and_onset": "in the direction in which the crystal conducts best", "lowest_plasmon_eV": 18.82, "interband_onset_eV": null, "reflectance_percent": {"450 nm": 50, "550 nm": 58, "633 nm": 59, "650 nm": 59}, "permittivity_at_633_nm": {"ε1": -1.5, "ε2": 23}, "interband_ε2": {"0.5 eV": 43, "0.75 eV": 45, "1 eV": 42, "1.25 eV": 30, "1.5 eV": 28, "2 eV": 23, "3 eV": 14, "5 eV": 10}, "plasmonic_quality_−ε1/ε2_at_633_nm": 0.06, "colour_CIELAB": {"L*": 80, "a*": -1, "b*": 7, "C*": 7}, "sunlight_absorbed_by_an_opaque_piece_percent": 40, "daylight_through_a_10_nm_film_percent": 22, "width_of_hyperbolic_range_eV": 0.0, "absorption_of_a_small_sphere_in_water_um2_per_um3": {"400 to 700 nm": 15, "700 to 1350 nm": 4.3}, "mean_interband_ε2_from_800_to_2500_nm": 38}, "structure": {"cell": {"a": 12.155, "b": 3.589, "c": 6.197, "beta": 116.35}, "sites": [["Pd", "2a", 0, 0, 0], ["Pt", "4i", 0.2588, 0, 0.3064], ["Ge", "4i", 0.0911, 0, 0.4562], ["Ge", "4i", 0.3554, 0, 0.0237]], "relaxed_in": "r²SCAN", "starting_structure": "a calculated one from the Alexandria database"}, "ground_state": {"method": "r²SCAN", "program": "dft", "energy_above_hull_meV_per_atom": 43, "magnetic_order": "none"}, "notes_on_the_results": {"notes": ["The free electrons' plasma energy is 4.77 eV (5.6 along b, 4.9 at 23° from c and 3.6 at 49° from a). The plasmon is given for light polarised in the direction in which the crystal conducts best. With the transitions between bands, the lowest plasmon lies at 18.82 eV, where that polarisation's ε₁ rises through zero and ε₂, with the free electrons' part, is 0.83.", "Up to 8 eV, the mean ε₂ of the transitions between bands has a local peak of 49 at 0.8 eV. For light polarised in the direction in which the crystal conducts best, the ε₂ of the transitions between bands is already over 1 at 0.3 eV, the lowest energy that is looked at, so no onset is given. A clear window, in which it stays under 1 just above the plasmon, is looked for only where the plasmon lies under 5 eV.", "At 633 nm, by axis, ε is −9.4 + 24i along b, −3.8 + 21i at 20° from c and 8.7 + 26i at 47° from a. Depending on the polarisation, the reflectance runs from 54 to 65%, a contrast of 11 points.", "The absorption of a small sphere of it in water has no strong, clear peak between 0.5 and 5 eV, but rises to 52 μm² per μm³ by 5 eV. The sphere's plasmon needs ε₁ near −3.5 and a small ε₂.", "From 0.56 eV to 4.05 eV, ε₁ is negative for one polarisation and positive for another. But to count as hyperbolic it has to be larger in size than ε₂ in both, and no such range is 0.05 eV wide. Within that stretch it comes nearest at 1.16 eV, where ε is −18 + 37i at 13° from c and 13 + 26i at 39° from a."]}, "run_times": {"this_property": ["r²SCAN single point with independent-particle optics (7 atoms, 480 k-points, 240-point k-mesh for the optics, 109 bands, k·p interpolation between the k-points): 1.7 min on 4 vCPUs (AMD EPYC)."]}}